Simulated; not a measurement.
{"formula": "CaZn", "space_group": "Cmcm", "property": "surface energy and work function", "of": {"face": "(0 1 0)", "termination": "Ca, with Zn at 0.95 Å beneath it as cut"}, "method": {"name": "r²SCAN on a slab", "program": "dft", "known_error": "In our r²SCAN tests, work functions were 0.2 eV too low on average and up to 0.7 (37 faces of 16 crystals), and five elements' mean surface energies within 21% of measurement; compounds' are untested."}, "notes": ["The surface stress is rough: in our test on one face of a metal, it went from 0.8 to 1.9 N/m with the mesh and the thickness.", "The cut breaks 21.5 Ca–Ca (3.85 Å) and 10.8 Ca–Zn (3.30 Å) bonds per nm², for the two new faces together.", "The slab is bare and stoichiometric. A learned potential (PET-OMat) chose its cut and starting positions, from which r²SCAN relaxed it. A reconstruction may have been missed, and no other thickness was tried."], "structure": {"cell": {"a": 4.216, "b": 11.246, "c": 4.411}, "sites": [["Ca", "4c", 0, 0.1453, 0.25], ["Zn", "4c", 0, 0.4391, 0.25]], "relaxed_in": "r²SCAN", "starting_structure": "a calculated one from the Materials Project", "slab": {"atoms": 12, "thickness_A": 16.9, "surface_cell": {"a": 4.22, "b": 4.41, "gamma": 90.0}}}, "values": {"surface_energy_J_per_m2": 0.51, "work_function_eV": 2.62, "tensile_surface_stress_averaged_over_directions_N_per_m": 0.3, "outer_atoms_move_out_from_slab_middle_A": {"Ca": -0.09}}, "ground_state": {"method": "r²SCAN", "program": "dft", "energy_above_hull_meV_per_atom": 0, "magnetic_order": "none"}, "run_times": {"this_property": ["The learned potential PET-OMat, first guess at the structure, which DFT may not use (4 atoms): 11 s on 4 vCPUs (AMD EPYC).", "The learned potential PET-OMat, screening and relaxations of candidate slabs, 3 runs (at most 112 atoms): from 22 s (1 face) to 84 s (12 faces) on 16 vCPUs, summing to 2.3 min.", "r²SCAN relaxation in a fixed cell, 3 runs (cell with vacuum, 4 steps): from 11 s (12 atoms, 81 k-points) to 25 s (16 atoms, 54 k-points) on 16 vCPUs, summing to 51 s.", "r²SCAN single point, 3 runs (cell with vacuum): from 9 s (12 atoms, 169 k-points) to 14 s (16 atoms, 117 k-points) on 16 vCPUs (AMD EPYC), summing to 36 s.", "r²SCAN single point, 3 runs (4 atoms): from 30 s (2,535 k-points) to 42 s (1,989 k-points) on 4 vCPUs (Intel Xeon), summing to 1.9 min.", "Together these used 69 vCPU-minutes.", "These runs were for 3 cuts of its faces together."]}}